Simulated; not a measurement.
{"formula": "Rb2AgInBr6", "space_group": "P2_1/c", "property": "spin–orbit splittings at the band edges", "method": {"name": "r²SCAN with spin–orbit coupling", "program": "dft", "known_error": "In our tests on 11 semiconductors with no atom heavier than tellurium, r²SCAN's split-off energies were typically 5% under the measured ones (in Carrier and Wei, arXiv:cond-mat/0403409), while its gaps are usually too narrow, and its spin splittings have had only one test against measurement (Sakano et al., arXiv:1205.3005)."}, "notes": ["The bands, and so the gap, were made self-consistent with spin–orbit coupling, with no atom moved.", "The crystal has an inversion, which with time reversal keeps every level twofold, so no band's spins are split.", "The remaining notes are on the crystal's structure and ground state.", "r²SCAN+rVV10 puts Cu's and Ag's filled d levels too high, so such a compound's gap is typically 1 to 2 eV too narrow, and can close."], "caution": "The crystal's structure or ground state is in some doubt; see the notes after the results.", "values": {"r²SCAN_gap_without_the_coupling_eV": 1.36, "r²SCAN_gap_with_the_coupling_eV": 1.34, "valence_top_at": "Γ", "conduction_bottom_at": "Γ", "valence_spin_splitting_meV": 0, "valence_spin_splitting_coefficient_α_eV_Å": 0, "conduction_spin_splitting_meV": 0, "conduction_spin_splitting_coefficient_α_eV_Å": 0}, "structure": {"cell": {"a": 7.506, "b": 7.692, "c": 13.2, "beta": 124.23}, "sites": [["Rb", "4e", 0.2305, 0.0598, 0.7498], ["Ag", "2a", 0, 0, 0], ["In", "2d", 0.5, 0, 0.5], ["Br", "4e", 0.1756, 0.1972, 0.468], ["Br", "4e", 0.2768, 0.7079, 0.4734], ["Br", "4e", 0.3174, -0.004, 0.2569]], "relaxed_in": "r²SCAN+rVV10", "starting_structure": "a calculated one from the Alexandria database"}, "ground_state": {"method": "r²SCAN+rVV10", "program": "dft", "energy_above_hull_meV_per_atom": 0, "magnetic_order": "none"}, "notes_on_the_results": {"notes": ["Without the coupling, the valence edge at Γ has three levels within 59 meV. With it, the second pair of levels there lies 10 meV lower than the first, and the third 60 meV lower. The closest fit to one threefold level has a split-off energy of 7.7 meV. That doesn't count as a value, since unrelated levels can fit so small an energy by chance.", "Without the coupling, the conduction edge isn't a threefold level that lies clear of the other bands, so it gets no split-off energy.", "The remaining notes are on the crystal's structure and ground state.", "Learned potentials relaxed some other structures of this formula and put them higher, and DFT didn't calculate them, so one may still be lower."]}, "run_times": {"this_property": ["r²SCAN single point (20 atoms, 18 k-points): 29 s on 4 vCPUs (Intel Xeon).", "r²SCAN single point (20 atoms, 75 k-points): 14 s on 16 vCPUs (Intel Xeon).", "r²SCAN single point with band energies, 2 runs (20 atoms, 18 k-points): 11 s (bands at 26 k-points) and 12 s (bands at 68 k-points) on 16 vCPUs.", "r²SCAN+SOC single point with band energies (20 atoms, 18 k-points, with a search for the band edges over many further k-points): 18 s on 16 vCPUs (AMD EPYC).", "Together these used 17 vCPU-minutes."]}}